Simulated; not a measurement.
{"title": "Nb dissolved in Ni₂Si", "series": ["Guests in Ni₂Si, between the sites", "Guests in Ni₂Si, on the Ni site", "Guests in Ni₂Si, on the Si site", "Nb in silicides, between the sites", "Nb in silicides, on a metal's site", "Nb in silicides, on a non-metal's site"], "method": "Plane-wave PAW DFT in our DFT code, in a neutral periodic cell of the ideal crystal, of fixed size, at 0 K, with no zero-point energy or spin–orbit coupling. The learned potential PET-OMat-S 1.0 proposed starting structures, and gives none of the values. r²SCAN relaxed them with quicker settings: a 2×2×2 k-mesh, a smearing of 0.2 eV, coarser grids, larger cores for a host's late metals, and plane waves that fade out around 390 eV. r²SCAN's energies are single points at those structures, on a 7×7×6 mesh (interpolated from a coarser one) with that cutoff at 510 eV and a search for lower electronic and magnetic states, and are extrapolated from a smearing of 0.1 eV to none. PBEsol, RPBE and optB86b-vdW gave single points on the coarse mesh, with spin only where r²SCAN has moments and with those structures stretched to each one's own lattice, and take r²SCAN's correction for the mesh.", "definitions": "A solution energy is that of putting one guest atom in the crystal, and is positive where that costs energy. The guest comes from body-centred cubic Nb. A removed host atom goes to a reservoir at either of two limits. Each is where the host meets that pure element (face-centred cubic Ni; diamond-cubic Si) or, if that comes first, where the other element's vacancies cost nothing. Each method has its own limits, which are named as in r²SCAN. These are outer bounds, which ignore antisites, the host's other compounds and any that the guest would form. A relaxation volume is by how much the defect would swell the crystal at a fixed shape (which the bulk modulus also assumes), from the cell's pressure. The strain energy is roughly what that swelling would take off the solution energy, and hasn't been taken off. A route's highest saddle includes the making of any vacancy, and so is its activation energy in equilibrium, along its easiest direction. Routes and sites that aren't listed aren't compared, and may be lower.", "known_errors": "These solution energies haven't been checked against measurements. Interstitials' barriers in compounds haven't been checked against measurements. In compounds, activation energies were on average 51% off the measured ones, and 9 of 10 were too high. That misses our mark for the values. In tests, a final mesh 1.6 times as dense moved 9 solution energies by 0.03 eV on average (0.9% of their size, and 0.06 eV at most). Cells of twice the size moved 15 solution energies by 0.05 eV on average (1.4% of their size, and 0.19 eV at most). VASP in our DFT code's place moved 9 solution energies by 0.01 eV on average (0.3% of their size, and 0.03 eV at most).", "doubts": ["Some of these results are doubtful; see the notes after them."], "host": {"name": "Ni₂Si", "structure": "Co₂Si type", "space_group": "Pnma (62)", "r²SCAN lattice constants, Å": [4.93, 3.698, 7.01], "r²SCAN bulk modulus, GPa": 219, "supercell": "96 sites, at least 10.19 Å from their images", "formation energy, eV per atom": {"r²SCAN": -0.53, "PBEsol": -0.62, "RPBE": -0.51, "optB86b-vdW": -0.54}, "r²SCAN mean Bader charges, e": {"Ni": -0.28, "Si": 0.56}, "r²SCAN chemical potentials, in eV from the pure elements'": {"Ni-rich": {"Ni": 0.0, "Si": -1.58}, "Si-rich": {"Ni": -0.79, "Si": 0.0}}}, "sites": {"on the Ni site": {"solution energy, eV": {"against pure Ni": {"r²SCAN": 1.0, "PBEsol": 1.11, "RPBE": 0.77, "optB86b-vdW": 0.9}, "Ni-rich": {"r²SCAN": 1.0, "PBEsol": 1.11, "RPBE": 0.77, "optB86b-vdW": 0.9}, "Si-rich": {"r²SCAN": 0.2, "PBEsol": 0.17, "RPBE": 0.0, "optB86b-vdW": 0.09}}, "agreement": "r²SCAN, PBEsol, RPBE and optB86b-vdW put its value against pure Ni from 0.77 to 1.11 eV, a spread of 34% of r²SCAN's value.", "in r²SCAN": {"guest's nearest atoms' distances, Å": {"Si": [2.51, 2.51, 2.53, 2.64, 2.64], "Ni": [2.62, 2.62, 2.63, 2.66, 2.68, 2.75, 2.77, 2.77, 3.22, 3.22]}, "guest's Bader charge, e": 1.09, "guest's Bader volume, Å³": 12.3, "guest's moment, μB": 0.0, "relaxation volume, Å³": 10.8, "those distances in the perfect crystal, Å": {"Si": [2.32, 2.32, 2.39, 2.55, 2.55], "Ni": [2.54, 2.54, 2.54, 2.54, 2.56, 2.61, 2.69, 2.69]}, "guest's distance from the site, Å": 0.11, "largest move of a host atom, Å": 0.28, "strain energy of the fixed cell, eV": 0.08, "atoms around the guest (x y z from it, Å)": "Si -1.54 -1.90 -0.54; Si -1.54 1.90 -0.54; Si 1.01 0.00 -2.32; Ni 1.57 1.87 -0.96; Ni 1.57 -1.87 -0.96; Ni 2.53 0.00 0.71; Si 1.25 1.88 1.37; Si 1.25 -1.88 1.37; Ni 0.66 0.00 2.58; Ni -2.57 0.00 0.74; Ni -2.10 0.00 -1.77; Ni -1.09 1.85 1.74; Ni -1.09 -1.85 1.74; Ni -0.46 1.78 -2.65; Ni -0.46 -1.78 -2.65; Si -1.62 0.00 2.95", "each Wyckoff site's energy over the lowest, with the quicker settings, eV": [["4c", 0.0], ["4c", 0.69]]}}, "on the Si site": {"solution energy, eV": {"against pure Si": {"r²SCAN": 1.86, "PBEsol": 2.01, "RPBE": 1.73, "optB86b-vdW": 1.75}, "Ni-rich": {"r²SCAN": 0.28, "PBEsol": 0.14, "RPBE": 0.18, "optB86b-vdW": 0.14}, "Si-rich": {"r²SCAN": 1.86, "PBEsol": 2.01, "RPBE": 1.73, "optB86b-vdW": 1.75}}, "agreement": "r²SCAN, PBEsol, RPBE and optB86b-vdW put its value against pure Si from 1.73 to 2.01 eV, a spread of 15% of r²SCAN's value.", "in r²SCAN": {"guest's nearest atoms' distances, Å": {"Ni": [2.42, 2.42, 2.43, 2.43, 2.45, 2.47, 2.51, 2.56, 2.68, 2.68], "Si": [2.97, 3.01, 3.01]}, "guest's Bader charge, e": 1.25, "guest's Bader volume, Å³": 11.8, "guest's moment, μB": 0.0, "relaxation volume, Å³": 7.8, "those distances in the perfect crystal, Å": {"Ni": [2.29, 2.29, 2.29, 2.3, 2.32, 2.32, 2.39, 2.55, 2.55, 2.68]}, "guest's distance from the site, Å": 0.17, "largest move of a host atom, Å": 0.19, "strain energy of the fixed cell, eV": 0.04, "atoms around the guest (x y z from it, Å)": "Ni 0.79 1.95 1.19; Ni 0.79 -1.95 1.19; Ni -1.14 1.99 -0.80; Ni -1.14 -1.99 -0.80; Ni -0.72 0.00 2.34; Ni 0.00 0.00 -2.47; Ni 2.50 0.00 0.28; Ni -2.54 0.00 0.32; Ni 1.34 1.90 -1.34; Ni 1.34 -1.90 -1.34; Si -2.24 0.00 -1.96; Si -1.86 1.85 1.48; Si -1.86 -1.85 1.48; Si 2.48 0.00 -2.00; Ni 1.77 0.00 2.72"}}, "added, as an interstitial": {"solution energy, eV": {"r²SCAN": 3.71, "PBEsol": 3.88, "RPBE": 3.18, "optB86b-vdW": 3.46}, "agreement": "r²SCAN, PBEsol, RPBE and optB86b-vdW put it from 3.18 to 3.88 eV, a spread of 19% of r²SCAN's value.", "in r²SCAN": {"form": "The guest is on a site of Ni, 0.18 Å from its centre. Empty or shared site: Ni (3.3 Å from the guest). An atom of Ni (2.6 Å from the guest) lies off the sites, 2.08 Å from an atom of Si. An atom of Ni (3.9 Å from the guest) lies off the sites, 2.05 Å from an atom of Si.", "guest's nearest atoms' distances, Å": {"Si": [2.52, 2.56, 2.64, 2.64, 2.67], "Ni": [2.65, 2.66, 2.66, 2.66, 2.67, 2.7, 2.73, 2.75, 2.82, 3.12]}, "guest's Bader charge, e": 1.19, "guest's Bader volume, Å³": 12.3, "guest's moment, μB": 0.0, "relaxation volume, Å³": 27.3, "atoms around the guest (x y z from it, Å)": "Si 1.58 1.91 -0.45; Si 1.55 -1.93 -0.64; Si -1.29 1.83 1.39; Si -1.26 -1.90 1.33; Ni 0.46 -0.79 -2.48; Ni -1.64 -1.85 -0.98; Ni -2.55 -0.02 0.76; Ni -1.64 1.90 -0.90; Si -1.36 0.18 -2.29; Ni -0.68 -0.05 2.58; Ni 2.56 -0.04 0.87; Ni 1.05 -1.85 1.70; Ni 1.04 1.79 1.80; Ni 2.32 0.12 -1.60; Ni 0.44 1.76 -2.54; Si 1.54 -0.04 3.04", "strain energy of the fixed cell, eV": 0.5}}}, "compared": {"Ni-rich": {"lowest of these sites": {"r²SCAN": "Si site", "PBEsol": "Si site", "RPBE": "Si site", "optB86b-vdW": "Si site"}, "each route's highest saddle over the guest on its lowest site, eV": {"as an interstitial": {"r²SCAN": 5.11, "PBEsol": 5.35, "RPBE": 4.57, "optB86b-vdW": 4.86}, "by Ni vacancies": {"r²SCAN": 3.44, "PBEsol": 3.77, "RPBE": 3.14, "optB86b-vdW": 3.44}}, "lowest of these routes": {"r²SCAN": "by Ni vacancies", "PBEsol": "by Ni vacancies", "RPBE": "by Ni vacancies", "optB86b-vdW": "by Ni vacancies"}}, "Si-rich": {"lowest of these sites": {"r²SCAN": "Ni site", "PBEsol": "Ni site", "RPBE": "Ni site", "optB86b-vdW": "Ni site"}, "each route's highest saddle over the guest on its lowest site, eV": {"as an interstitial": {"r²SCAN": 5.18, "PBEsol": 5.32, "RPBE": 4.75, "optB86b-vdW": 4.9}, "by Ni vacancies": {"r²SCAN": 1.93, "PBEsol": 1.86, "RPBE": 1.78, "optB86b-vdW": 1.87}}, "lowest of these routes": {"r²SCAN": "by Ni vacancies", "PBEsol": "by Ni vacancies", "RPBE": "by Ni vacancies", "optB86b-vdW": "by Ni vacancies"}}}, "notes_on_the_results": {"doubts": ["With the lowest interstitial the whole cell distorts (its far half by 0.10 Å), so that energy may depend much on the cell's size.", "The route as an interstitial has doubts, which its own record lists."]}, "run_times": ["r²SCAN relaxation of the perfect supercell, in our DFT code (96 atoms): 31 s on 16 vCPUs (AMD EPYC).", "r²SCAN single points at the full cutoff, on the fine mesh with a search for lower electronic states, and on the coarse mesh, in our DFT code, 9 runs (96 to 97 atoms): 29 to 41 s each on one H100.", "single points in PBEsol, RPBE, optB86b-vdW, in our DFT code, 4 runs (96 to 97 atoms): 12 to 28 s each on one H100.", "relaxations of a reference crystal or molecule in each functional, in our DFT code, 8 runs (1 to 12 atoms): 6 to 52 s each on 8 vCPUs (AMD EPYC).", "a search for single sites' forms with the learned potential PET-OMat-S 1.0, which only proposes structures, 2 runs (96 atoms): 34 to 57 s each on 4 vCPUs (AMD EPYC).", "r²SCAN relaxations of one site, in our DFT code, 2 runs (96 atoms): 129 to 287 s each on 8 vCPUs (AMD EPYC 9755).", "a search for forms and paths with the learned potential PET-OMat-S 1.0, which only proposes structures (97 atoms): 2,659 s on 8 vCPUs (Intel Xeon).", "a stretch of the search for the lowest path, which is many r²SCAN relaxations and elastic bands, in our DFT code (97 atoms): 557 s on one H100."]}